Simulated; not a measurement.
{"formula": "LaAgCu2F8", "space_group": "I-4", "property": "refractive index and optical absorption", "method": {"name": "r²SCAN by independent particles, moved to HSE06's gap, without excitons, local fields, phonons or spin–orbit coupling", "program": "dft", "known_error": "We have no test on magnets, and in our tests on 54 other crystals with direct gaps over 1.2 eV, it missed the refractive index measured below the gap by 3% on average."}, "notes": ["The onsets share the error of HSE06's gap. In our tests on 44 magnetic insulators of 3d metals, HSE06 missed the measured gap, mostly an edge of absorption, by 0.7 eV on average, and was usually too wide.", "Coordinates of k are in the reciprocal axes of the conventional cell.", "The remaining notes are on the crystal's structure and ground state.", "r²SCAN can choose the wrong magnetic order, or give one to a crystal that really has none."], "caution": "Some of these results are doubtful; see the notes after them.", "structure": {"cell": {"a": 5.692, "c": 10.18}, "sites": [["Ag", "2a", 0, 0, 0], ["La", "2c", 0, 0.5, 0.25], ["Cu", "2b", 0, 0, 0.5], ["Cu", "2d", 0, 0.5, 0.75], ["F", "8g", 0.1172, 0.2984, 0.4541], ["F", "8g", 0.1398, 0.7918, 0.7898]], "relaxed_in": "r²SCAN", "starting_structure": "a calculated one from the Alexandria database"}, "values": {"refractive_index_at_long_wavelengths": 1.61, "electronic_permittivity": 2.58, "refractive_index_at_589_nm": 1.63, "refractive_index_at_589_nm_by_polarisation": {"across c": 1.66, "along c": 1.58}, "birefringence_at_long_wavelengths": 0.069, "birefringence_at_589_nm": 0.081, "abbe_number": 30, "onset_of_direct_absorption_at_1_per_μm_eV": 3.88, "onset_above_band_gap_eV": 0.13, "onset_of_direct_absorption_at_10_per_μm_eV": 3.88, "direct_absorption_at_589_nm_per_μm": 0, "efficiency_of_an_ideal_solar_cell_0.5_μm_thick_by_direct_absorption_percent": 0.1}, "ground_state": {"method": "r²SCAN", "program": "dft", "energy_above_hull_meV_per_atom": 92, "magnetic_order": "ferromagnetic", "kind_of_order_is_decided_in_this_method": false}, "notes_on_the_results": {"notes": ["Every transition is moved up by 2.41 eV, which makes the least direct gap 3.88 eV, as in HSE06. The band gap in HSE06 is 3.75 eV, and without a phonon or the flip of a spin nothing is absorbed between the two.", "The transition across r²SCAN's least direct gap, at a point near k = (0.07, 0.47, 0.56), is weak: its Kane energy 2|p|²/m is 0.04 eV, as a mean over polarisations (0.06 across c and 0.00 along c). No transition at that point up to 3.0 eV higher has a mean Kane energy of 1 eV. But absorption is strong just above that gap, so the transition across the least direct gap doesn't describe the edge.", "Up to 11 eV, the mean ε₂, smoothed by 0.1 eV, has peaks of 1.1 at 4.3 eV, 1.6 at 8.2 eV and 1.6 at 10.5 eV.", "The shift exceeds the gap that it corrects, so the strength of the absorption near the edge is uncertain. Where that absorption is strong, the index is uncertain too, even at long wavelengths. In a magnet one shift for all transitions is crude, and those within an ion's own shell, which colour many such crystals, are missing. r²SCAN misplaces the f levels of La, so the transitions from or to them are unreliable.", "The remaining notes are on the crystal's structure and ground state.", "The magnetic order is undecided, since the lowest states are too close to rank with confidence.", "The gap depends on the order: in r²SCAN and on the same k-points, another state, with opposed spins and no net moment, has a gap that is 0.12 eV wider.", "Without a U, the gap in r²SCAN of a compound with moments on an open d shell can be several times too narrow."]}, "run_times": {"this_property": ["HSE06 single point with band energies (12 atoms, 4×4×4 k-mesh, bands at 2 k-points, spin-polarised): 46 s on 16 vCPUs (AMD EPYC).", "r²SCAN single point with independent-particle optics (12 atoms, 256 k-points, 112 bands, k·p interpolation between the k-points, spin-polarised): 2.4 min on 4 vCPUs (AMD EPYC).", "r²SCAN single point with independent-particle optics (12 atoms, 256 k-points, 1 k-point for the optics, 28 empty bands, spin-polarised): 39 s on 16 vCPUs (AMD EPYC).", "Together these used 32 vCPU-minutes."]}}